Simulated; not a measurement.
{"formula": "TiSn7O16", "space_group": "Immm", "property": "point defect", "of": {"defect": "Sn on Ti's site"}, "method": {"name": "r²SCAN supercell at one k-point, searched from several starting structures in PBEsol, corrected for its size, and set against HSE06's band edges", "program": "VASP 6.6.1, with our DFT code for the band edges and the permittivity, and pydefect 0.10.1 for the correction", "known_error": "This sort of defect wasn't checked systematically, but donors' levels deeper than 0.1 eV were 0.4 eV from measured ones on average, and anion vacancies' 0.6 eV; formation energies were 0.5 eV off for Schottky and Frenkel pairs, nearly all in halides, and a like calculation of neutral oxygen vacancies was 0.8 eV off."}, "notes": ["Charges from +2 to −2 were calculated, in a supercell of 96 atoms whose images lie 9.5 Å apart. There, at one mean-value k-point, away from Γ, VASP relaxed 13 defect structures with PBEsol, and then, with r²SCAN, the best at each charge that the defect held. A relaxation stops, often at its first step in the second functional, once it is predicted to gain under 4 meV more in the first or 8 meV in the second, and that gain is counted. One that runs out of steps may have up to 50 meV left. The size correction (after Kumagai and Oba) uses a static permittivity of 13.3 to 18.1 by axis.", "O₂ is taken as no richer than at 1000 K and 1 bar, and all else is at 0 K.", "An electron that might trap itself beside it wasn't sought. Only the nearest neighbours are listed, so longer bonds may be left out. In such a compound of Ti, HSE06's gap may be too wide as well as too narrow, and the levels' depths err with it. The edges' error also passes into the formation energies of charged states, and of those with a shallow or localised carrier.", "The remaining notes are on the crystal's structure and ground state.", "The gap in r²SCAN is typically 20 to 30% too narrow, by our tests."], "caution": "Some of these results are doubtful; see the notes after them.", "values": {"host_band_gap_eV": 3.39, "stable_charges": [0], "transition_levels": [], "formation_energy_with_fermi_level_at_valence_band_top_eV": {"0": -0.29}, "formation_energy_with_fermi_level_in_mid_gap_eV": -0.29, "growth_for_these_energies": {"favours_the_defect": "most", "chemical_potentials_from_elements_at_0_K_eV": {"Sn": 0.0, "Ti": -4.37}, "in_equilibrium_with": ["the phases into which the crystal would decompose, in its place", "solid SnO₂ from the Materials Project"]}}, "structure": {"cell": {"a": 6.7, "b": 6.708, "c": 12.692}, "sites": [["Ti", "2a", 0, 0, 0], ["Sn", "2c", 0.5, 0.5, 0], ["Sn", "4i", 0, 0, 0.2474], ["Sn", "4j", 0.5, 0, 0.1236], ["Sn", "4j", 0.5, 0, 0.3757], ["O", "4e", 0.2988, 0, 0], ["O", "4f", 0.1955, 0.5, 0], ["O", "8l", 0, 0.1904, 0.1189], ["O", "8l", 0, 0.1944, 0.374], ["O", "8m", 0.3058, 0, 0.2499]], "relaxed_in": "r²SCAN", "starting_structure": "an ordered model of a disordered alloy, made by putting other elements into a structure from the Materials Project or the Crystallography Open Database and relaxing it with the learned potential PET-OMat"}, "ground_state": {"method": "r²SCAN", "program": "our DFT code", "energy_above_hull_meV_per_atom": 15, "magnetic_order": "none"}, "notes_on_the_results": {"notes": ["Its formation energy is below zero at every Fermi level, so either the crystal takes up this defect in bulk, or a competing phase that would limit it isn't listed.", "Aligned by the mean electrostatic potential, HSE06's valence-band top lies 0.86 eV below r²SCAN's, and its conduction-band bottom 0.18 eV above r²SCAN's, whose gap is 2.35 eV with the supercell's settings. These values leave out spin–orbit coupling, which hardly changes the ground state's gap. Unless it is said below, a deep level stays put while those edges move, so its depth changes by that edge's shift.", "At a charge of 0, it has 6 O at 2.07 Å, where Ti had 6 O at 1.98 to 2.00 Å. At a charge of +1 the defect has the localised hole. 71% of its orbital is on one O. The O's 3 bonds to Sn, of 2.06 Å, lengthen by between 0.08 and 0.11 Å.", "These energies put the crystal 15 meV per atom above its competing phases of other formulas, which is within the functional's error, so it is taken as level with them, which narrows the chemical potentials' range or fixes them.", "These further numbers aren't settled. The distortion that traps the hole costs 0.90 eV, so that its light would peak at 2.38 eV.", "A hole traps itself beside it by 0.10 eV, and in the perfect crystal by 0.30 eV, so the defect hardly binds it, and the energy and levels at a charge of +1 aren't counted.", "These numbers aren't settled, and are only for information. With the Fermi level at the valence-band top, the formation energy came out at −0.39 eV at a charge of +1. A localised carrier's energy is from an orbital of the distorted cell without it, and moves with its band edge from r²SCAN to HSE06. Counted from the valence-band top, the runs put the level (+1/0) at 0.10 eV."]}, "run_times": {"this_property": ["Our DFT code, r²SCAN single point (24 atoms, 32 k-points): 19 s on 4 vCPUs (Intel Xeon).", "Our DFT code, HSE06 single point (24 atoms, 32 k-points): 62 s on 16 vCPUs (AMD EPYC).", "Our DFT code, r²SCAN single point with band energies (24 atoms, 75 k-points, bands at 4 k-points): 23 s on 4 vCPUs (Intel Xeon).", "Our DFT code, r²SCAN DFPT Γ-point phonons, permittivity and Born charges with their ground state (24 atoms, 72 k-points, further k-points of its own for the field's response): 95 s on 16 vCPUs (AMD EPYC).", "pydefect, finite-size charge corrections, 16 runs: 3 to 10 s each on 4 vCPUs (AMD EPYC), summing to 62 s.", "Its runs, timed or not, include those on the perfect crystal, and any on an element, but not those behind its hull of competing phases."]}}